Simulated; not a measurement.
{"formula": "GeSe2", "space_group": "Ibam", "property": "Raman spectrum", "method": {"name": "harmonic modes at Γ, from force constants by displacements in r²SCAN+rVV10, and Born charges and Raman tensors by perturbation theory in r²SCAN, with Placzek's formula for a powder's areas at 532 nm and 300 K, off resonance", "program": "The DFT code, with our own scripts for the modes, their symmetries and their areas", "known_error": "In our tests on 40 insulators, half of 110 measured Raman lines were met within 1.4%, and nine in ten within 7%; the line of largest area was the one that is measured strongest in 8 of 10 crystals (whose spectra we took from memory), and no efficiency was set against a measured one."}, "notes": ["Strongest means of largest area. Widths aren't calculated, and a narrow line may stand taller.", "Only a few kinds of bond are examined in naming a mode's motion, so it may also stretch others.", "The remaining notes are on the crystal's structure and ground state.", "The gap in r²SCAN+rVV10 is typically 20 to 30% too narrow, by our tests."], "caution": "Some of these results are doubtful; see the notes after them.", "structure": {"cell": {"a": 6.254, "b": 9.082, "c": 6.135}, "sites": [["Ge", "4a", 0, 0, 0.25], ["Se", "8j", 0.2165, 0.1319, 0]], "relaxed_in": "r²SCAN+rVV10", "starting_structure": "a calculated one from the Alexandria database"}, "values": {"lines_allowed_by_symmetry": 9, "strongest_line_cm-1": 221, "strongest_line_percent_of_area": 55, "strongest_line_efficiency_1e-9_per_cm_per_sr": 6800, "total_efficiency_1e-9_per_cm_per_sr": 12000, "lines": [{"frequency_cm-1": 53, "symmetry": "B1g", "area_percent_of_strongest": "<1", "kinetic_energy_and_motion": "Se 100%"}, {"frequency_cm-1": 81, "symmetry": "B3g", "area_percent_of_strongest": 18, "kinetic_energy_and_motion": "Se 55%, Ge 45%"}, {"frequency_cm-1": 81, "symmetry": "Ag", "area_percent_of_strongest": 10, "kinetic_energy_and_motion": "Se 100%"}, {"frequency_cm-1": 86, "symmetry": "B2g", "area_percent_of_strongest": 14, "kinetic_energy_and_motion": "Se 52%, Ge 48%"}, {"frequency_cm-1": 175, "symmetry": "B1g", "area_percent_of_strongest": 10, "kinetic_energy_and_motion": "Se 71%, Ge 29%"}, {"frequency_cm-1": 221, "symmetry": "Ag", "area_percent_of_strongest": 100, "kinetic_energy_and_motion": "Se 100%"}, {"frequency_cm-1": 228, "symmetry": "B2g", "area_percent_of_strongest": 8, "kinetic_energy_and_motion": "Ge 52%, Se 48%; stretches Ge–Se"}, {"frequency_cm-1": 239, "symmetry": "B3g", "area_percent_of_strongest": 13, "kinetic_energy_and_motion": "Ge 55%, Se 45%; stretches Ge–Se"}, {"frequency_cm-1": 329, "symmetry": "B1g", "area_percent_of_strongest": 8, "kinetic_energy_and_motion": "Ge 71%, Se 29%; stretches Ge–Se"}], "optical_modes_by_where_symmetry_allows_them": {"Raman": "2Ag + 3B1g + 2B2g + 2B3g", "infrared": "B1u + 2B2u + 2B3u", "neither Raman nor infrared": "Au"}, "mean_electronic_permittivity": 5.78}, "ground_state": {"method": "r²SCAN+rVV10", "program": "dft", "energy_above_hull_meV_per_atom": 40, "magnetic_order": "none"}, "notes_on_the_results": {"notes": ["In the vibration at 221 cm⁻¹, with the largest move of an atom taken as 0.1 Å, the first-order changes of length include +0.08 Å for Ge–Se (2.37 Å long).", "With a least direct gap of only 1.27 eV in r²SCAN+rVV10, the Raman strengths are rough, and in our test a gap of 1.2 eV gave ZnO the wrong strongest line. They grow fast as a gap narrows, so any error in the gap shows in them, and a laser of 2.33 eV that is near the real gap, or above it, gives other strengths, by resonance.", "In its harmonic spectrum, by frozen waves, a mode at Γ or on the zone's boundary is too soft, beside the calculation's noise, to be sure of its frequency or that it's real.", "The remaining notes are on the crystal's structure and ground state.", "The crystal lies 40 meV per atom above another structure of this formula, one from the Materials Project in space group I-42d, whose strongest bonds, judged by their lengths, form a three-dimensional network."]}, "run_times": {"this_property": ["r²SCAN+rVV10 finite-difference Γ-point phonons with their ground state (6 atoms, 5×5×5 k-mesh): 31 s on 16 vCPUs (AMD EPYC).", "r²SCAN DFPT permittivity and Born charges with their ground state (6 atoms, 5×5×5 k-mesh, further k-points of its own for the field's response): 16 s on 16 vCPUs (AMD EPYC).", "r²SCAN DFPT Raman tensors and χ⁽²⁾ with their ground state (6 atoms, 4×4×4 k-mesh, 6×6×6 k-mesh for the density and further k-points of its own for the field's response): 70 s on 16 vCPUs (AMD EPYC).", "Together these used 31 vCPU-minutes."]}}